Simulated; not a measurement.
{"formula": "FeSb3", "space_group": "Im-3", "property": "relaxed structure and formation energy", "method": {"name": "r²SCAN", "program": "dft", "known_error": "On magnetic metals in our tests, it missed measured formation enthalpies by 0.08 eV per atom and volumes by 2% on average. Its competing phases and elements may have used any of our builds. Put on one zero, their energies agreed within 0.13 meV per atom in nine of ten, but about one magnetic run in fifty ended in another state."}, "notes": ["A learned potential took the relaxation's first steps, and DFT finished it. No distortion of lower symmetry was looked for, except any that an order of spins or orbitals brings, so the crystal may be unstable against one.", "The values with spin–orbit coupling rest on a further run, with no atom moved and the spins started along c. All the others leave it out.", "The hull is built from a list of measured and predicted phases of these elements, in the same method. Most of those were relaxed by a learned potential and then loosely by DFT, which in a few left the potential's cell as it was.", "In our tests the cohesive energies of 22 transition metals missed by 0.4 eV per atom on average, and a compound carries its elements' errors in proportion.", "Our list of phases has no other structure of this formula, so none was compared.", "The relaxed crystal is itself among the listed phases, one from the Materials Project.", "r²SCAN puts the magnetic metals Cr, Fe and Co too low in energy beside many of their compounds, so one that has been made can seem unstable, most of all where that element is among its competing phases. In our tests, the formation energies of CoSb, Co₂P, Zr₂Co, HfCo₂, FeGe, FeSi and Cr₃Si lay about 0.1 to 0.2 eV per atom above measured ones, but those of Pt's alloys with Cr or Fe (CrPt₃, FePt, FePt₃ and Fe₃Pt) lay about as far below.", "r²SCAN can give a metal moments that are too large, or that the real one lacks, and can choose the wrong order."], "caution": "Some of these results are doubtful; see the notes after them.", "structure": {"cell": {"a": 9.2}, "sites": [["Fe", "8c", 0.25, 0.25, 0.25], ["Sb", "24g", 0, 0.1575, 0.338]], "relaxed_in": "r²SCAN", "before_relaxation": {"source": "a calculated one from the Materials Project", "space_group": "Im-3", "cell": {"a": 9.163}, "sites": [["Fe", "8c", 0.25, 0.25, 0.25], ["Sb", "24g", 0, 0.1581, 0.3369]]}}, "values": {"formation_energy_eV_per_atom": 0.049, "energy_above_hull_meV_per_atom": 49, "cohesive_energy_eV_per_atom": 3.03, "band_gap_eV": 0.0, "states_at_fermi_level_per_eV_per_atom": 0.16, "unenhanced_sommerfeld_coefficient_mJ_per_K2_per_mol_of_atoms": 0.39, "density_g_per_cm3": 7.18, "volume_Å3_per_atom": 24.33, "magnetic_order": "antiferromagnetic", "kind_of_order_is_decided_in_this_method": true, "net_moment_μB_per_formula_unit": 0.0, "formation_energy_with_spin_orbit_eV_per_atom": 0.052, "band_gap_with_spin_orbit_eV": 0.0, "states_at_fermi_level_with_spin_orbit_per_eV_per_atom": 0.17, "dimensions_of_bonding": 3, "is_polar": false, "nearest_neighbours_Å": {"Fe–Sb": 2.58}, "neighbours": {"Fe": "6 Sb at 2.58 Å [octahedron, angles 85 to 95°]", "Sb": "2 Fe at 2.58 Å (126° apart) and 2 Sb at 2.90 and 2.98 Å"}, "lowest_mixture_of_other_formulas": [{"formula": "Sb", "share_of_atoms": 0.75}, {"formula": "Fe", "share_of_atoms": 0.25}], "energy_above_that_mixture_meV_per_atom": 49}, "measured": ["Measured on FeSb3 (skutterudite, Im-3): band gap 0.02 eV (approximate, from transport; annealed multilayer film, electrical transport)."], "notes_on_the_results": {"notes": ["The states at the Fermi level are averaged over about 0.1 eV. Its bands overlap so little that this average may be what gives it most of them, so they and the Sommerfeld coefficient are only rough.", "The formation energy is relative to ferromagnetic bcc Fe and rhombohedral Sb.", "It has no gap, as the valence and conduction bands overlap, by at least 0.10 eV.", "With spin–orbit coupling it has no gap, as the valence and conduction bands overlap by at least 0.09 eV. Without it there is none, as they overlap by at least 0.10 eV. The two overlaps come from different k-points, so a change in them needn't all be the coupling's.", "Its bands, in r²SCAN, touch or overlap only slightly, and that functional can close a real gap."]}, "run_times": {"relaxation_and_ground_state": ["The learned potential PET-OMat, first guess at the structure, which DFT may not use (16 atoms): 13 s on 4 vCPUs (AMD EPYC).", "r²SCAN single point, 14 runs: from 6 s (16 atoms, 5×5×5 k-mesh, light settings) to 2.9 min (32 atoms, 54 k-points, spin-polarised, light settings) on 4 vCPUs, summing to 12 min.", "r²SCAN single point (32 atoms, 54 k-points, spin-polarised, light settings): 4 s on one H100 GPU.", "r²SCAN relaxation, 3 runs (spin-polarised): from 57 s (16 atoms, 5×5×5 k-mesh, 6 steps) to 2.9 min (16 atoms, 5×5×5 k-mesh, 5 steps) on 4 vCPUs, summing to 6.2 min.", "r²SCAN relaxation (16 atoms, 5×5×5 k-mesh, spin-polarised, 8 steps): 1.8 min on 16 vCPUs (Intel Xeon).", "r²SCAN single point (16 atoms, 5×5×5 k-mesh, spin-polarised, light settings): 19 s on 16 vCPUs (Intel Xeon).", "r²SCAN single point with band energies, 2 runs (32 atoms, 128 k-points, spin-polarised): 78 s (bands at 4 k-points) and 3.2 min (bands at 32 k-points) on 4 vCPUs.", "r²SCAN single point with density of states (32 atoms, 32 k-points, 256-point k-mesh for the density of states, spin-polarised): 2.0 min on 4 vCPUs (Intel Xeon Platinum 8488C).", "r²SCAN+SOC single point with density of states (32 atoms, 32 k-points, 256-point k-mesh for the density of states): 6.2 min on 16 vCPUs (AMD EPYC).", "r²SCAN+SOC single point with band energies (32 atoms, 32 k-points, bands at 10 k-points): 8 s on one H100 GPU.", "Together these used 3.9 vCPU-hours and 12 s of an H100."]}}